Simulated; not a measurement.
{"formula": "Sr2BN2F", "space_group": "Pnma", "property": "band gap under pressure", "method": {"name": "r²SCAN, from cells of slightly less and more volume with the shape and atoms relaxed, at 0 K", "program": "dft", "known_error": "In our tests of r²SCAN on nine mostly stiff crystals without moments, the gap's dE/d ln V was on average 1.0 eV from the measured one and its dE/dP 7 meV per GPa, though a soft crystal's error per GPa can be many times that."}, "notes": ["The remaining notes are on the crystal's structure and ground state.", "The gap in r²SCAN is typically 20 to 30% too narrow, by our tests."], "values": {"gap_slope_with_pressure_meV_per_GPa": 52.9, "gap_slope_with_log_volume_eV": -3.84, "least_direct_gap_slope_with_log_volume_eV": -3.84, "hydrostatic_bulk_modulus_GPa": 72.6}, "structure": {"cell": {"a": 9.865, "b": 3.908, "c": 10.197}, "sites": [["Sr", "4c", 0.0262, 0.25, 0.1616], ["Sr", "4c", 0.1767, 0.25, 0.5201], ["B", "4c", 0.2289, 0.25, 0.8276], ["N", "4c", 0.1472, 0.25, 0.9337], ["N", "4c", 0.3173, 0.25, 0.7293], ["F", "4c", 0.4538, 0.25, 0.1005]], "relaxed_in": "r²SCAN", "starting_structure": "a measured one from the Crystallography Open Database"}, "ground_state": {"method": "r²SCAN", "program": "dft", "energy_above_hull_meV_per_atom": 0, "band_gap_eV": 3.06, "magnetic_order": "none"}, "notes_on_the_results": {"notes": ["With 2% less and more volume (steps of 0.02 in ln V), and the shape and atoms relaxed, the pressure changes by +1.52 and −1.38 GPa, which is a bulk modulus of 72.6 GPa. Each 1% of volume changes a by 0.25%, b by 0.38% and c by 0.37%.", "The r²SCAN gap changes by +77 meV when squeezed and by −77 meV when stretched, so dE/d ln V is −3.84 eV and dE/dP is 52.9 meV per GPa.", "The gap stays direct, so the least direct gap has nearly the same slope."]}, "run_times": {"this_property": ["r²SCAN relaxation in a fixed cell, 6 runs (24 atoms, 96 k-points): from 11 s (3 steps) to 28 s (5 steps) on 16 vCPUs (AMD EPYC), summing to 1.9 min.", "r²SCAN single point with band energies, 3 runs (24 atoms, 24 k-points, bands at 36 k-points): 7 to 10 s each on 16 vCPUs (AMD EPYC), summing to 27 s.", "Together these used 38 vCPU-minutes."]}}